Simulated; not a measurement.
{"material": "amorphous SiO₂/largely crystalline HfO₂ with an oxide layer of 75% Gd and 25% Zr", "family": "dipole layers between amorphous silica and largely crystalline hafnia", "design": {"dopant": "Zr", "codopant": "Gd", "share": 75}, "added_cations_1e14_per_cm2": {"Gd": 5.44, "Zr": 1.81}, "method": "Learned potentials made this structure. NEP89 quenched the two films, and PET-MAD relaxed them, and then, with every mass set to 25 u, melted the middle of the stack at 5000 K, held it at 3200 K for 4.5 ps, cooled it to 1400 K in 9 ps and then to 100 K, and relaxed it. r²SCAN in VASP at 420 eV (PAW, Γ point, dipole correction) then relaxed it for up to 12 steps, towards 0.12 eV/Å. Atoms tagged 0 stayed where the potentials put them, and those tagged 2 moved as one body. A threshold shift is the vacuum step of a blank, which is the same stack with a layer of HfO₂, less this stack's. The learned potential is poor for open 4f shells, so it melted Y in place of Gd, and only the DFT relaxation tells the two apart. There Gd is trivalent, with its 4f electrons held in the core, so their levels are left out of the gap. Our DFT code has no PAW file of Eu, Gd or Yb with 4f in the core, so VASP calculated these cells. The undoped ones are our DFT code's.", "check_against_measurements": "This method missed its check: for six elements, differences between mean shifts were 0.32 V off, where 0.25 was allowed and predicting no change gives 0.44. That supports a large change's direction, and not its size. The other quantities are unchecked. Measured with Gd alone, in other stacks: about −0.35 V from a cap of unknown dose, though +0.11 V without the gate's silicon overlayer (Caraveo-Frescas et al., Applied Physics Letters, 2012). No measured shift was compared for Zr.", "limits": "There is no silicon channel, gate metal or fixed charge, and the layer was put at the interface by hand. The potentials have no explicit long-range electrostatics. PET-MAD's energies favour large dipoles more than r²SCAN's do, so it probably exaggerates differences between layers. The slab's free faces can set its gap. The melt's height is fixed by an assumed volume for each oxide, which the added thickness mostly repeats.", "note": "This is one small glass. Its step scatters from glass to glass by 0.6 to 1.2 V, depending on the layer, so only the mean of many is a prediction. A state's shares are of its weight inside VASP's PAW spheres, and another division would give other shares.", "zero_of_the_shifts": "The blank only adds HfO₂ to HfO₂, which should shift nothing, yet its vacuum step lies 0.26 ± 0.05 V from that of the stack with no layer, for an unknown cause. So the zero of these shifts is unsure by about that much, and those from the blank were mostly more negative than the measured ones. This layer's mean shift is negative from the blank and positive from the stack with no layer, so the calculation doesn't show which way it moves a threshold.", "threshold_shift_of_all_cells_V": {"mean": -0.244, "standard_error": 0.07, "cells": 128, "mean_from_the_stack_with_no_layer": 0.021}, "r2SCAN": {"vacuum_step_hafnia_less_silica_eV": -1.544, "slab_gap_eV": 3.799, "highest_filled_state_shares": {"O": 0.9, "Si": 0.0, "Hf": 0.06, "Gd": 0.03, "Zr": 0.01}, "lowest_empty_state_shares": {"O": 0.15, "Si": 0.0, "Hf": 0.85, "Gd": 0.0, "Zr": 0.0}, "threshold_shift_V": -0.459, "largest_force_left_eV_per_angstrom": 0.1, "dopants": {"Gd": {"effective_coordination_number": 5.58, "oxygen_bond_angstrom": 2.302, "share_of_its_oxygens_on_Si": 0.52, "share_of_its_oxygens_on_Hf": 0.48}, "Zr": {"effective_coordination_number": 5.74, "oxygen_bond_angstrom": 2.113, "share_of_its_oxygens_on_Si": 0.25, "share_of_its_oxygens_on_Hf": 0.67}}, "Si_O_Si_bridges": 41, "oxygens_on_one_Si": 14, "O_O_bonds": 0}, "structure_from_the_learned_potentials": {"cell_angstrom": [10.5, 10.5, 30.0], "elements": "O O Si O Si Si Si O O O O Si O O O O O O O Si O Si O Si O Si Si O O Si O Si O O O O O Si O O Si O Si Si O O Si O O O O Si Si O O O Si O Si O O O O O O O O Si O Si Si O Hf O O Hf O Hf O O Hf O Hf O O O O O Hf Hf O O Hf O O O O Hf O O Hf O O O O O O O Hf Hf O O O O Hf O Hf O Hf Hf O O Hf Hf Hf O O Hf O O Hf O Hf O O O O Hf O Hf O O O O Gd O O O Gd O Gd Gd O O O Zr O Gd Zr O O Gd O O O", "tags": "011100011011011010010101011011011011110001000101111110110001100010011101221111111222212112211211212112111122122121222221122211212222211122112121111111111111111111111", "positions_angstrom": [[1.367, 3.552, 9.314], [1.536, 2.895, 11.949], [6.754, 5.001, 9.857], [3.76, 5.894, 12.89], [2.68, 0.043, 7.519], [1.785, 3.06, 7.817], [7.221, 2.867, 6.202], [4.783, 1.428, 13.455], [8.896, 9.288, 11.296], [1.906, 1.447, 7.75], [6.217, 9.594, 11.557], [5.109, 8.718, 12.253], [5.672, 4.278, 8.906], [9.657, 8.38, 16.297], [5.842, 7.591, 13.166], [3.459, 10.0, 8.865], [5.392, 3.884, 12.781], [0.466, 3.497, 6.892], [2.461, 7.602, 8.844], [0.994, 1.968, 13.193], [6.526, 1.433, 5.801], [0.324, 8.447, 17.422], [8.234, 2.994, 7.555], [7.584, 10.074, 10.83], [9.153, 5.465, 6.825], [6.831, 6.576, 14.005], [8.553, 1.428, 12.823], [6.089, 9.77, 7.035], [0.963, 8.955, 12.188], [4.968, 2.943, 14.027], [8.081, 5.749, 9.143], [10.391, 8.714, 11.053], [2.164, 0.842, 13.416], [5.876, 3.805, 6.415], [1.553, 4.486, 16.789], [10.056, 7.099, 10.994], [7.667, 5.625, 12.997], [1.985, 3.931, 10.8], [10.291, 7.312, 8.138], [7.688, 7.738, 7.613], [4.943, 3.433, 7.726], [10.14, 1.231, 12.639], [8.811, 6.591, 7.946], [9.366, 3.856, 6.672], [3.839, 0.305, 6.371], [3.972, 8.289, 11.069], [5.399, 0.698, 6.767], [3.603, 4.097, 10.837], [9.712, 4.587, 11.912], [6.044, 5.622, 15.078], [4.052, 9.472, 13.285], [0.123, 5.896, 11.9], [8.171, 4.275, 12.252], [5.242, 8.067, 8.825], [7.464, 3.948, 10.847], [1.499, 5.447, 11.172], [3.756, 8.474, 9.396], [8.5, 3.417, 5.283], [6.584, 8.789, 8.202], [5.691, 5.761, 10.9], [3.24, 9.368, 18.926], [1.533, 9.385, 7.222], [3.312, 3.668, 7.516], [7.314, 9.8, 9.251], [7.809, 1.062, 11.414], [0.505, 9.265, 9.615], [5.182, 1.82, 7.958], [3.606, 0.441, 13.994], [8.158, 2.966, 13.174], [4.575, 4.962, 11.843], [1.046, 8.33, 8.401], [0.617, 2.698, 14.569], [8.449, 9.684, 23.183], [4.951, 0.619, 24.71], [8.498, 3.994, 20.992], [10.078, 8.096, 20.658], [0.782, 6.88, 17.408], [1.366, 5.298, 18.721], [4.976, 9.381, 21.125], [7.902, 2.45, 16.858], [8.447, 0.113, 19.086], [10.197, 5.551, 22.901], [1.445, 4.432, 23.187], [3.199, 0.296, 22.898], [3.198, 5.543, 22.892], [8.177, 6.933, 20.671], [10.199, 0.301, 22.89], [3.358, 1.528, 18.787], [3.36, 8.224, 20.488], [6.699, 7.019, 24.283], [1.447, 0.618, 24.711], [10.09, 1.166, 19.459], [4.623, 5.483, 18.876], [1.445, 3.06, 24.661], [10.072, 8.975, 18.805], [10.436, 6.348, 19.836], [4.944, 3.061, 24.665], [6.937, 4.223, 16.593], [3.197, 3.017, 22.705], [5.212, 7.023, 20.111], [6.489, 3.015, 20.599], [8.446, 5.871, 24.717], [10.097, 4.027, 18.819], [3.076, 4.076, 18.888], [1.397, 4.18, 20.936], [4.912, 4.286, 17.12], [10.198, 8.274, 22.704], [6.698, 8.272, 22.7], [8.548, 5.46, 19.371], [10.199, 7.021, 24.289], [4.948, 5.87, 24.706], [1.618, 1.611, 20.71], [10.199, 3.025, 22.703], [7.331, 1.552, 19.612], [3.199, 7.016, 24.28], [3.198, 8.269, 22.696], [10.2, 1.768, 24.285], [6.7, 0.3, 22.893], [6.699, 1.766, 24.288], [7.046, 0.885, 15.784], [6.751, 4.408, 18.904], [8.45, 0.618, 24.711], [1.448, 9.683, 23.182], [3.199, 1.766, 24.289], [10.409, 2.858, 20.58], [4.981, 1.818, 20.907], [8.448, 8.313, 24.656], [3.309, 2.754, 20.527], [4.948, 8.311, 24.654], [8.45, 3.06, 24.658], [4.948, 4.428, 23.186], [6.699, 5.547, 22.895], [8.449, 4.435, 23.188], [3.661, 3.489, 14.794], [7.084, 8.983, 18.776], [6.073, 9.554, 16.109], [1.451, 8.311, 24.655], [4.95, 9.682, 23.182], [4.863, 4.362, 20.892], [6.613, 8.301, 20.591], [1.45, 5.87, 24.712], [8.505, 9.525, 20.981], [6.693, 3.021, 22.708], [2.782, 6.495, 19.59], [10.202, 2.977, 16.5], [4.408, 6.842, 17.362], [2.851, 7.595, 15.139], [1.483, 9.5, 17.16], [3.838, 5.665, 15.495], [6.125, 2.746, 15.196], [3.067, 2.696, 16.9], [3.688, 8.915, 16.738], [0.49, 6.376, 13.419], [7.882, 6.461, 17.715], [7.885, 7.404, 14.904], [1.7, 0.438, 18.903], [1.413, 9.04, 20.944], [10.004, 6.376, 15.403], [7.606, 8.381, 16.826], [1.196, 1.682, 17.412], [8.32, 10.419, 17.051], [2.392, 7.65, 13.044], [8.836, 4.69, 15.901], [3.64, 0.431, 15.608], [7.987, 0.602, 14.117]]}, "structure_after_r2SCAN": {"cell_angstrom": [10.5, 10.5, 30.0], "elements": "O O Si O Si Si Si O O O O Si O O O O O O O Si O Si O Si O Si Si O O Si O Si O O O O O Si O O Si O Si Si O O Si O O O O Si Si O O O Si O Si O O O O O O O O Si O Si Si O Hf O O Hf O Hf O O Hf O Hf O O O O O Hf Hf O O Hf O O O O Hf O O Hf O O O O O O O Hf Hf O O O O Hf O Hf O Hf Hf O O Hf Hf Hf O O Hf O O Hf O Hf O O O O Hf O Hf O O O O Gd O O O Gd O Gd Gd O O O Zr O Gd Zr O O Gd O O O", "tags": "011100011011011010010101011011011011110001000101111110110001100010011101221111111222212112211211212112111122122121222221122211212222211122112121111111111111111111111", "positions_angstrom": [[1.367, 3.552, 9.314], [1.653, 3.002, 11.923], [6.77, 5.006, 9.815], [3.807, 5.913, 12.785], [2.68, 0.043, 7.519], [1.785, 3.06, 7.817], [7.221, 2.867, 6.202], [4.773, 1.448, 13.107], [8.853, 9.319, 11.302], [1.906, 1.447, 7.75], [6.199, 9.686, 11.545], [5.141, 8.731, 12.208], [5.672, 4.278, 8.906], [9.888, 8.463, 15.893], [5.897, 7.584, 13.056], [3.459, 10.0, 8.865], [5.469, 3.913, 12.573], [0.466, 3.497, 6.892], [2.461, 7.602, 8.844], [1.054, 1.985, 13.049], [6.526, 1.433, 5.801], [0.474, 8.579, 17.087], [8.234, 2.994, 7.555], [7.568, 10.124, 10.804], [9.153, 5.465, 6.825], [6.923, 6.564, 13.838], [8.637, 1.476, 12.65], [6.089, 9.77, 7.035], [0.882, 9.033, 12.195], [4.985, 2.928, 13.75], [8.081, 5.749, 9.143], [10.344, 8.761, 11.044], [2.187, 0.818, 13.231], [5.876, 3.805, 6.415], [1.5, 4.623, 16.479], [10.028, 7.145, 10.942], [7.754, 5.648, 12.799], [2.027, 4.013, 10.737], [10.291, 7.312, 8.138], [7.688, 7.738, 7.613], [4.943, 3.433, 7.726], [10.216, 1.313, 12.395], [8.811, 6.591, 7.946], [9.366, 3.856, 6.672], [3.839, 0.305, 6.371], [3.978, 8.31, 11.046], [5.399, 0.698, 6.767], [3.636, 4.192, 10.696], [9.761, 4.576, 11.675], [6.121, 5.576, 14.856], [4.096, 9.467, 13.253], [0.124, 5.91, 11.777], [8.238, 4.276, 12.101], [5.242, 8.067, 8.825], [7.465, 3.903, 10.752], [1.53, 5.539, 11.054], [3.756, 8.474, 9.396], [8.5, 3.417, 5.283], [6.584, 8.789, 8.202], [5.74, 5.838, 10.815], [3.376, 9.414, 18.625], [1.533, 9.385, 7.222], [3.312, 3.668, 7.516], [7.314, 9.8, 9.251], [7.84, 1.141, 11.265], [0.505, 9.265, 9.615], [5.182, 1.82, 7.958], [3.65, 0.489, 13.788], [8.263, 3.004, 13.075], [4.617, 5.018, 11.712], [1.046, 8.33, 8.401], [0.67, 2.65, 14.45], [8.539, 9.78, 22.803], [5.041, 0.716, 24.33], [8.578, 4.099, 20.663], [10.157, 8.202, 20.29], [0.946, 7.027, 17.227], [1.448, 5.38, 18.446], [5.076, 9.458, 20.771], [7.836, 2.4, 16.646], [8.525, 0.208, 18.757], [10.286, 5.648, 22.521], [1.534, 4.529, 22.807], [3.289, 0.392, 22.518], [3.287, 5.64, 22.512], [8.28, 7.05, 20.332], [10.289, 0.397, 22.51], [3.465, 1.566, 18.507], [3.484, 8.278, 20.159], [6.789, 7.116, 23.903], [1.537, 0.714, 24.331], [10.159, 1.234, 19.181], [4.69, 5.545, 18.574], [1.534, 3.156, 24.281], [10.142, 9.08, 18.446], [10.556, 6.427, 19.585], [5.034, 3.158, 24.285], [6.909, 4.141, 16.308], [3.286, 3.114, 22.325], [5.321, 7.114, 19.751], [6.594, 3.139, 20.24], [8.536, 5.968, 24.337], [10.179, 4.104, 18.524], [3.108, 4.141, 18.56], [1.477, 4.267, 20.597], [4.926, 4.282, 16.865], [10.287, 8.371, 22.324], [6.788, 8.369, 22.32], [8.686, 5.569, 19.061], [10.288, 7.118, 23.909], [5.038, 5.966, 24.326], [1.703, 1.721, 20.409], [10.289, 3.121, 22.323], [7.461, 1.663, 19.335], [3.289, 7.113, 23.9], [3.288, 8.366, 22.316], [10.29, 1.864, 23.905], [6.79, 0.397, 22.513], [6.789, 1.862, 23.908], [7.063, 0.872, 15.514], [6.88, 4.561, 18.525], [8.539, 0.715, 24.331], [1.538, 9.78, 22.802], [3.288, 1.863, 23.909], [10.494, 2.93, 20.245], [5.092, 1.953, 20.556], [8.538, 8.41, 24.276], [3.396, 2.836, 20.178], [5.037, 8.408, 24.274], [8.54, 3.156, 24.278], [5.038, 4.525, 22.806], [6.789, 5.644, 22.515], [8.538, 4.532, 22.808], [3.67, 3.484, 14.484], [7.176, 9.104, 18.436], [6.187, 9.573, 15.82], [1.54, 8.408, 24.275], [5.039, 9.779, 22.802], [4.953, 4.47, 20.518], [6.711, 8.392, 20.223], [1.54, 5.967, 24.332], [8.59, 9.63, 20.626], [6.783, 3.118, 22.328], [2.908, 6.552, 19.274], [10.132, 2.88, 16.341], [4.578, 6.877, 17.063], [2.825, 7.618, 14.986], [1.636, 9.631, 16.878], [3.86, 5.675, 15.224], [6.119, 2.69, 14.924], [3.081, 2.719, 16.592], [3.854, 8.966, 16.465], [0.499, 6.326, 13.303], [8.326, 6.712, 17.473], [7.982, 7.391, 14.711], [1.814, 0.464, 18.674], [1.505, 9.171, 20.56], [10.182, 6.265, 15.37], [7.853, 8.468, 16.504], [1.25, 1.735, 17.23], [8.472, 10.501, 16.713], [2.355, 7.676, 12.906], [8.79, 4.664, 15.783], [3.762, 0.592, 15.395], [8.082, 0.602, 13.9]]}, "run_times": ["melt and quench of 2 cells with the learned potential PET-MAD, 64 runs (165 atoms): 2,067 to 12,737 s each on 4 vCPUs (AMD EPYC, Intel Xeon).", "r²SCAN relaxation in VASP, 128 runs (165 atoms): 1,001 to 4,158 s each on 16 vCPUs (AMD EPYC, Intel Xeon).", "HSE06 single point in VASP, 4 runs (165 atoms): 1,374 to 1,859 s each on 16 vCPUs (AMD EPYC, Intel Xeon)."]}